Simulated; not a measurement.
{"formula": "Mo2Ni6P3", "space_group": "Pmmn", "property": "plasma frequency and Fermi velocity", "method": {"name": "r²SCAN", "program": "The DFT code and BoltzTraP2 26.3.1", "known_error": "In our tests on 28 metals, its plasma frequencies missed the measured ones by 13% in the median and were mostly too high, most of all in the magnets Fe and FeSn, at 1.7 and 2.6 times the measured."}, "notes": ["BoltzTraP2 interpolated the bands from 1008 irreducible k-points. The sums over the Fermi surface are at 300 K, without spin–orbit coupling. The plasma frequency is Drude's, unscreened. All electrons are taken to have one mean free path λ, which isn't calculated. Correlations that make electrons heavier are left out."], "structure": {"origin_choice": 2, "cell": {"a": 3.489, "b": 12.842, "c": 5.649}, "sites": [["Mo", "4e", 0.25, 0.082, 0.1168], ["Ni", "2a", 0.25, 0.25, 0.7248], ["Ni", "2b", 0.25, 0.75, 0.9404], ["Ni", "4e", 0.25, 0.0397, 0.6367], ["Ni", "4e", 0.25, 0.6515, 0.5501], ["P", "2a", 0.25, 0.25, 0.3251], ["P", "4e", 0.25, 0.6124, 0.178]], "relaxed_in": "r²SCAN", "starting_structure": "a calculated one from the Materials Project"}, "values": {"plasma_frequency_eV": 2.03, "rms_fermi_velocity_1e5_m_per_s": 1.64, "resistivity_times_mean_free_path_1e-16_ohm_m2": 22.1, "lowest_plasma_frequency_eV": 1.84, "highest_plasma_frequency_eV": 2.3, "resistivity_times_mean_free_path_along_best_axis_1e-16_ohm_m2": 17.0, "resistivity_times_mean_free_path_along_worst_axis_1e-16_ohm_m2": 29.0}, "ground_state": {"method": "r²SCAN", "program": "dft", "energy_above_hull_meV_per_atom": 0, "magnetic_order": "none"}, "notes_on_the_results": {"notes": ["The plasma frequency is 2.30 eV along a, 1.91 along c and 1.84 along b, with a root mean square of 2.03. On their own k-mesh, these sums have 0.67 states per eV and atom at the Fermi level.", "The resistivity times λ is 17.0 × 10⁻¹⁶ Ω m² along a, 23.7 along c and 29.0 along b, with a harmonic mean of 22.1."]}, "run_times": {"this_property": ["r²SCAN single point with band energies, 8 runs (22 atoms, 180 k-points): from 22 s (bands at 64 k-points) to 53 s (bands at 504 k-points) on 16 vCPUs (AMD EPYC), summing to 5.3 min.", "BoltzTraP2, band interpolation and Boltzmann transport, 4 runs (22 atoms, 11 bands): from 3 s (64 irreducible k-points) to 10 s (1,008 irreducible k-points) on 4 vCPUs, summing to 22 s.", "Together these used 86 vCPU-minutes."]}}